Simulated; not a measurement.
{"formula": "Mg2Au4Sn", "space_group": "C2/m", "property": "Mössbauer parameters", "of": {"nucleus": "119Sn"}, "method": {"name": "r²SCAN", "program": "dft", "known_error": "In our tests its isomer shifts missed 27 measured ones by 0.12 mm/s on average, and its splittings were typically a quarter off, and too large for tin(II)."}, "notes": ["The parameters are for atoms at rest. Velocities are for the γ ray of 23.87 keV. The splitting has the sign of eQVzz, for the excited level's tabulated quadrupole moment Q of −132 mb (Stone, IAEA, INDC(NDS)-0833, 2021).", "The isomer shift is against CaSnO₃ or SnO₂, from the density at the nucleus by a straight line that is fitted to the measured shifts of 27 sites. How well it ranks similar crystals hasn't been tested.", "Spin–orbit coupling is left out, which can move the gradients at and beside Au and Sn. In our tests it moved some heavy elements' by next to nothing, and Bi's in Bi₂Se₃ by over half.", "Where the asymmetry is near 1, the signs and Vzz's axis say little."], "values": {"sites": {"Sn": {"isomer_shift_mm_per_s": 2.09, "quadrupole_splitting_mm_per_s": -0.38, "Vzz_1e21_V_per_m2": 4.2, "asymmetry": 0.81, "Vzz_axis": "at 58° to its shortest bond (to Au)"}}}, "structure": {"cell": {"a": 8.51, "b": 4.499, "c": 14.11, "beta": 106.7}, "sites": [["Mg", "4i", 0.2902, 0, 0.4261], ["Mg", "4i", 0.4356, 0, 0.13], ["Au", "2a", 0, 0, 0], ["Au", "2c", 0, 0, 0.5], ["Au", "4i", 0.1553, 0, 0.2102], ["Au", "4i", 0.2785, 0, 0.9277], ["Au", "4i", 0.4106, 0, 0.6309], ["Sn", "4i", 0.1281, 0, 0.7151]], "relaxed_in": "r²SCAN", "starting_structure": "a calculated one from the Alexandria database"}, "ground_state": {"method": "r²SCAN", "program": "dft", "energy_above_hull_meV_per_atom": 75, "magnetic_order": "none"}, "notes_on_the_results": {"notes": ["At Sn, a coarser mesh of k-points changes the quadrupole splitting by 0.03 mm/s.", "By Löwdin's projections, Sn's valence shell holds 1.72 s and 3.37 p electrons, of which the p orbital along the axis of Vzz holds 1.07 electrons, and the two across it 1.15 each on average. These counts move charge from anions to cations, so they compare only between sites with like neighbours, and to about 0.03 electron. In our tests an imbalance of under 0.2 electron followed the gradient poorly. In a few test crystals an s electron was worth about +3.6 mm/s of shift, and a p electron −0.4."]}, "run_times": {"this_property": ["r²SCAN single point with electric field gradients, 2 runs (14 atoms): 20 s (363 k-points) and 71 s (784 k-points) on 16 vCPUs (Intel Xeon).", "r²SCAN single point (14 atoms, 363 k-points): 36 s on 16 vCPUs (Intel Xeon).", "Together these used 34 vCPU-minutes."]}}